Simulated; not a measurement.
{"title": "Selective deposition: the packing of a layer of SiMe₃(NEt₂) [(diethylamino)trimethylsilane] on amorphous SiO₂ with 4.1 OH per nm²", "series": [{"series": "Selective deposition: a layer of SiMe₃(NEt₂) [(diethylamino)trimethylsilane] on each surface", "what_changes": "the surface"}, {"series": "Selective deposition: a layer of each inhibitor on amorphous SiO₂ with 4.1 OH per nm²", "what_changes": "the inhibitor"}], "layer": "a layer of SiC₃H₉ from SiMe₃(NEt₂), held by Si–O bonds, in place of some of the face's H", "equation": "SiMe₃(NEt₂) + H* → SiC₃H₉* + C₄H₁₁N", "notation": "A star marks what is bound to the surface.", "method": {"slab": "The slab was cut from a glass that the learned potential PET-MAD-S 1.6 quenched from the melt, and that r²SCAN+rVV10 relaxed to zero stress. Its lower part is held, and the cut bonds there are capped with H or OH. That potential chose which silanols to condense, and annealed the top, and r²SCAN+rVV10 then chose among several forms. For this record DFT relaxed all but the 34 held atoms of the slab's 101 (Si₂₉H₁₂O₆₀), in a periodic cell of 12.05 by 12.04 Å at 91° (1.45 nm²) that is 27.5 Å high.", "dft": "Plane-wave PAW DFT, with a cutoff of 540 eV (around which the plane waves fade out), the Γ point alone, Gaussian smearing of 0.01 eV and a dipole correction. Each gas is one molecule in a box, at the same cutoff. Structures were converged on r²SCAN+rVV10's own forces, nearly always to 0.04 eV/Å, and to 0.1 unless a doubt says otherwise, by our optimiser, in which a learned potential only chooses the next point. Each energy is then a single point with a search for lower electronic states, magnetic ones included. The values in HSE06-D3(BJ), optB88-vdW, rev-vdW-DF2 and ωB97M-V are such single points on r²SCAN+rVV10's structures, and not those methods' own minima or saddles.", "form": "Its form is the product of a first reaction on the clean face: exchange of its NEt₂ with the face's O–H.", "search": "Molecules were added one at a time, from 405 starts in all, which the potential PET-MAD (PET-MAD-S 1.6, learned from r²SCAN without spin), with D3(BJ) added, relaxed and ranked. In that search each took the lowest site that was left, and the earlier ones kept theirs, though DFT may have preferred other sites at each coverage. The best were also annealed from 450 K with a second learned potential. At each listed coverage DFT took a few steps from the best few of each search, and relaxed the lowest. A lower packing may exist.", "lower_forms": "In r²SCAN+rVV10, a start from the packing of an inhibitor with other tails found the cell with 3 molecules 0.20 eV lower and the cell with 4 molecules 0.16 eV lower. DFT relaxed each such form, in which molecules or protons have moved, and perhaps some of the face's own atoms and bonds. The energies below are the lowest forms', but the structures, their other properties and the run times are the first search's. The energy of taking one molecule from the full layer, or of filling its hole, doesn't use that other inhibitor's packing."}, "known_errors": ["This method's transition states missed our check against measurements: r²SCAN+rVV10 put 18 of 19, mostly of small molecules on silicon and metals, lower against the gas than experiments do, and was off by 0.38 eV on average (76% of their mean size, or 3.7 decades in a rate at 250 °C), and rev-vdW-DF2 by 0.30 eV (59%). A second check judged r²SCAN+rVV10's mean errors by pass marks that we fixed beforehand. Its measurements are mostly of small molecules, and its desorptions mostly of weakly bound ones, near 200 K. The 55 free-energy barriers to desorption from metals were 22% off, mostly too high, which passes, but is no better than guessing one value for all (rev-vdW-DF2 was 30% off, mostly too low, and misses). Without Au and Ag r²SCAN+rVV10's error is 32%, which would miss. The 31 on bare oxides and graphite were 18% off, which passes (rev-vdW-DF2 was 29% off, and misses). The 20 prefactors of desorption were 1.5 decades off, mostly too high, which only just passes, but is no better than guessing one value for all. The 16 free-energy barriers to a first reaction on metals were 26% off, mostly too low, which misses (rev-vdW-DF2 was 26% off, mostly too low, and misses). The 14 free-energy barriers to a layer's decomposition on metals were 51% off, mostly too high, which misses, and is no better than guessing one value for all (rev-vdW-DF2 was 50% off, and misses). The worst was four times too high, in a perfect layer that left its fragments no free site, and 3 more layers gave no value. The 10 chances that a precursor reacts at a collision were 4.2 decades off, too high in 8, which misses, and is no better than guessing one value for all (rev-vdW-DF2 was 4.0 decades off, too high in 8, and misses). About half of those references are our estimates from the dose that saturates a face, whereas the calculation is for its best site. The 12 chances that H₂ or CH₄ reacts at a collision with a metal were 1.6 decades off, too high in 12, which passes (rev-vdW-DF2 was 1.0 decades off, too high in 10, and passes). The 43 full layers' densities were 27% off, which misses. On metals the outcome was right for 42 of 43 molecules that react on heating, and 18 of 27 that leave whole, which misses. Another 5 of its slowest cases hadn't ended. No rate was checked for a precursor of Mo, Ru or Hf, on a native oxide, or for any precursor on a layer.", "Of 30 random early layers that were searched again, twice as hard and from another seed, 28 (nine on conductors) were compared in r²SCAN+rVV10, as the other two had since been given another form. The full layer's count changed in 10 (36%), by one molecule in seven and by two in three, so its density is rough. At the same coverage the mean energy of adding moved by 0.05 eV on average (4% of its mean size), either way. The first molecule's moved by over 0.1 eV in five, and by 0.69 eV (32%) at most.", "This is one patch of 1.5 nm² of one glass, whose sites differ from each other and from other patches'. It has strained small rings, and hollows about 5 Å deep.", "Every molecule takes one form, that of the first on the clean face, and counts only if it lies about as close to the face as that. Later reactions, such as further bonds to the face or cross-links, are left out, as are the barriers to adding each molecule. The cell holds a whole number of molecules, so the density comes in steps of 0.69 per nm². A real layer has disorder and gaps that so small a cell can't show.", "Energies are electronic ones, extrapolated to no smearing, with no zero-point, thermal or entropy terms and no spin–orbit coupling. They hold for this slab and coverage, and the slab's size wasn't varied for this case.", "These are calculated steps on ideal slabs, and no forecast of whether or where a film grows, even where the methods agree. A rule that we built on such steps called 22 of 50 published cases of selective deposition rightly (44%), where always saying “no selectivity” gets 25.", "The SiO₂ slab isn't in its lowest form. The values here count from the slab as it was prepared, unless they say otherwise."], "coverages": {"about": "An energy of adding is the equation's, for each molecule that was added since the row before, and is negative where that is favourable. Heights are those of each molecule's top atom above the clean face's four highest heavy atoms. The hidden share and the widest opening (a circle's diameter) are of the molecules' van der Waals spheres, seen from straight above. The spacing is the mean distance to the nearest molecule's foot. Charges are Bader's, for each molecule's largest fragment. All but the energies are r²SCAN+rVV10's.", "in_order": [{"molecules": 0, "per_nm2": 0.0, "protons_on_the_face": {"O–H": 6}, "dipole_e_Å": -0.49, "levels_from_the_vacuum_eV": {"highest_filled": -8.16, "lowest_empty": -1.93}}, {"molecules": 1, "per_nm2": 0.7, "energy_of_adding_eV": {"r²SCAN+rVV10": -1.11, "rev-vdW-DF2": -1.02, "optB88-vdW": -1.14, "HSE06-D3(BJ)": -1.16, "ωB97M-V": -1.09}, "bonds_to_the_face": {"Si–O": {"for_each_molecule": 1.0, "mean_Å": 1.65}}, "heights_Å": [2.7], "spacing_Å": 12.0, "hidden_share": 0.2, "widest_opening_Å": 10.1, "charge_e": 0.89, "protons_on_the_face": {"O–H": 5}, "dipole_e_Å": -0.42, "levels_from_the_vacuum_eV": {"highest_filled": -7.62, "lowest_empty": -1.82}}, {"molecules": 2, "per_nm2": 1.4, "bonds_to_the_face": {"Si–O": {"for_each_molecule": 1.0, "mean_Å": 1.68}}, "heights_Å": [3.0, 3.0], "spacing_Å": 5.7, "hidden_share": 0.38, "widest_opening_Å": 6.6, "charge_e": 0.88, "protons_on_the_face": {"O–H": 4}, "dipole_e_Å": -0.27, "levels_from_the_vacuum_eV": {"highest_filled": -7.23, "lowest_empty": -1.63}}, {"molecules": 3, "per_nm2": 2.1, "bonds_to_the_face": {"Si–O": {"for_each_molecule": 1.0, "mean_Å": 1.67}}, "heights_Å": [2.9, 3.3, 4.1], "spacing_Å": 5.1, "hidden_share": 0.63, "widest_opening_Å": 5.5, "charge_e": 0.87, "protons_on_the_face": {"O–H": 3}, "dipole_e_Å": 0.02, "levels_from_the_vacuum_eV": {"highest_filled": -6.97, "lowest_empty": -1.27}}, {"molecules": 4, "per_nm2": 2.8, "is": "the full layer", "bonds_to_the_face": {"Si–O": {"for_each_molecule": 1.0, "mean_Å": 1.67}}, "heights_Å": [2.8, 2.9, 3.3, 3.6], "spacing_Å": 5.1, "hidden_share": 0.79, "widest_opening_Å": 3.2, "charge_e": 0.87, "protons_on_the_face": {"O–H": 2}, "dipole_e_Å": 0.05, "levels_from_the_vacuum_eV": {"highest_filled": -6.93, "lowest_empty": -1.23}}, {"molecules": 5, "per_nm2": 3.4, "is": "one more than the full layer", "bonds_to_the_face": {"Si–O": {"for_each_molecule": 1.0, "mean_Å": 1.67}}, "heights_Å": [1.8, 3.0, 3.3, 3.6, 4.0], "spacing_Å": 4.5, "hidden_share": 0.91, "widest_opening_Å": 1.7, "charge_e": 0.86, "protons_on_the_face": {"O–H": 1}, "dipole_e_Å": 0.27, "levels_from_the_vacuum_eV": {"highest_filled": -6.6, "lowest_empty": -0.98}}]}, "full_layer": {"criterion": "By our own criterion the layer is full once further molecules would each gain over 0.5 eV less than the first, on average. That is the least limit that we use.", "molecules": 4, "per_nm2": 2.8, "count_by_each_method_among_the_listed_coverages": {"r²SCAN+rVV10": 4, "rev-vdW-DF2": 4, "optB88-vdW": 4, "HSE06-D3(BJ)": 4, "ωB97M-V": 4}}, "values": [{"quantity": "the energy of adding the first molecule", "eV": {"r²SCAN+rVV10": -1.11, "rev-vdW-DF2": -1.02, "optB88-vdW": -1.14, "HSE06-D3(BJ)": -1.16, "ωB97M-V": -1.09}, "agreement": "The slab's 5 methods with dispersion agree on the sign, and span 0.14 eV, or 13% of r²SCAN+rVV10's value."}, {"quantity": "the mean energy of adding a molecule, up to the full layer", "eV": {"r²SCAN+rVV10": -0.98, "rev-vdW-DF2": -0.9, "optB88-vdW": -1.05, "HSE06-D3(BJ)": -1.04, "ωB97M-V": -1.0}, "agreement": "The slab's 5 methods with dispersion agree on the sign, and span 0.15 eV, or 15% of r²SCAN+rVV10's value."}], "structure": {"about": "The full layer as r²SCAN+rVV10 relaxed it, in Å, without the hydrogens on carbon. The vacuum lies along +z.", "cell_in_the_plane": [[12.05, 0.0], [-0.18, 12.04]], "molecules": ["Si 12.29 0.56 16.83; C 13.70 1.36 15.91; C 12.09 1.22 18.55; C 12.48 -1.28 16.99", "Si 5.56 3.45 16.79; C 6.06 4.89 17.86; C 4.42 3.95 15.41; C 4.85 2.10 17.85", "Si 7.41 10.27 16.77; C 7.65 11.89 17.66; C 5.96 9.37 17.52; C 8.97 9.28 16.91", "Si 11.60 5.19 17.57; C 13.32 4.59 17.97; C 11.36 6.84 18.40; C 10.23 4.04 18.08"], "atoms_of_the_face_that_they_are_bonded_to": "O 7.10 10.52 15.14; O 10.93 0.88 15.94; O 7.00 2.89 16.08; O 11.53 5.35 15.92"}, "run_times": ["search for a layer's packing with the learned potential PET-MAD and D3(BJ), 6 runs (114 to 179 atoms): 289 to 383 s each on 32 vCPUs (AMD EPYC, Intel Xeon).", "r²SCAN+rVV10 relaxation, with the learned potential PET-MAD choosing the steps, 3 runs (101 to 137 atoms): 23 to 228 s each on 16 vCPUs (AMD EPYC, Intel Xeon).", "r²SCAN+rVV10 single point, with a search for lower electronic states, 8 runs (101 to 161 atoms): 41 to 241 s each on 16 vCPUs (AMD EPYC, Intel Xeon).", "anneals by molecular dynamics, and relaxations with a learned potential, and not DFT, 5 runs (113 to 161 atoms): 118 to 153 s each on one shared H100.", "r²SCAN+rVV10 start of a relaxation, with the learned potential PET-MAD choosing the steps, 25 runs (113 to 161 atoms): 35 to 430 s each on 16 vCPUs (AMD EPYC, Intel Xeon).", "r²SCAN+rVV10 relaxation of a molecule in the DFT code, with the learned potential PET-MAD choosing the steps, 2 runs (16 to 28 atoms): 30 to 95 s each on 8 vCPUs (AMD EPYC, Intel Xeon).", "r²SCAN+rVV10 single point of a molecule in the DFT code, with a search for lower electronic states, 2 runs (16 to 28 atoms): 35 to 124 s each on 8 vCPUs (AMD EPYC, Intel Xeon).", "search for a layer's weakest molecule with the learned potential PET-MAD and D3(BJ) (153 atoms): 68 s on 16 vCPUs (Intel Xeon).", "rev-vdW-DF2 single point, with a search for lower electronic states, 7 runs (101 to 161 atoms): 35 to 264 s each on 16 vCPUs (AMD EPYC, Intel Xeon).", "optB88-vdW single point, with a search for lower electronic states, 7 runs (101 to 161 atoms): 28 to 104 s each on 16 vCPUs (AMD EPYC, Intel Xeon).", "HSE06-D3(BJ) single point, with a search for lower electronic states (101 atoms): 16 s on one H200.", "ωB97M-V single point, with a search for lower electronic states (101 atoms): 29 s on one H200.", "HSE06-D3(BJ) single point, with a search for lower electronic states (113 atoms): 150 s on 16 vCPUs (AMD EPYC).", "ωB97M-V single point, with a search for lower electronic states, 6 runs (113 to 161 atoms): 28 to 32 s each on one H100.", "HSE06-D3(BJ) single point, with a search for lower electronic states, 5 runs (125 to 161 atoms): 15 to 18 s each on one H100.", "rev-vdW-DF2 single point of a molecule in the DFT code, with a search for lower electronic states, 2 runs (16 to 28 atoms): 20 to 27 s each on 8 vCPUs (AMD EPYC).", "optB88-vdW single point of a molecule in the DFT code, with a search for lower electronic states, 2 runs (16 to 28 atoms): 21 to 53 s each on 8 vCPUs (AMD EPYC).", "HSE06-D3(BJ) single point of a molecule in the DFT code, with a search for lower electronic states (28 atoms): 16 s on one H100.", "ωB97M-V single point of a molecule in the DFT code, with a search for lower electronic states (28 atoms): 84 s on 16 vCPUs (AMD EPYC).", "HSE06-D3(BJ) single point of a molecule in the DFT code, with a search for lower electronic states (16 atoms): 101 s on 8 vCPUs (Intel Xeon).", "ωB97M-V single point of a molecule in the DFT code, with a search for lower electronic states (16 atoms): 260 s on 8 vCPUs (Intel Xeon)."]}